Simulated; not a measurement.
{"formula": "BiSb3", "space_group": "R-3m", "property": "optical response and colour of a metal", "method": {"name": "r²SCAN+rVV10", "program": "dft", "known_error": "In our tests on 21 metals, its reflectance near 633 nm missed the measured one by 4 percentage points in the median, but by 19 to 28 in copper, TiN and AuAl₂, and in an earlier test by 38 in VN."}, "notes": ["The spectrum is that of independent particles, without local fields or spin–orbit coupling. The free electrons' damping isn't calculated, but taken as 0.1 eV. The transitions between bands are smeared by 0.1 eV, and their lifetimes, which would smooth peaks and dips, are left out.", "A reflectance is a flat surface's at normal incidence, and the colour is that of its mirror reflection in daylight. They and ε are means over polarisations. The film is free-standing and has that mean ε, and the sunlight is AM1.5G. The sphere is far smaller than the wavelength, and a value for a range is a mean over photon energy.", "The lowest plasmon is taken as the first energy at which ε₁ rises through zero with an ε₂ under 2, or under 5 if that zero is sharp. The strongest peak of energy loss can lie far higher. Over 8 eV ε₁ often grazes zero, so the plasmon can be many eV wide, and another zero could have counted. Its energy hasn't been tested against measurement."], "values": {"unscreened_plasma_energy_of_free_electrons_eV": 1.76, "least_unscreened_plasma_energy_over_polarisations_eV": 1.68, "polarisation_of_plasmon_and_onset": "none, as they are those of the mean ε", "lowest_plasmon_eV": 15.05, "interband_onset_eV": null, "reflectance_percent": {"450 nm": 77, "550 nm": 73, "633 nm": 68, "650 nm": 68}, "permittivity_at_633_nm": {"ε1": -2.7, "ε2": 46}, "interband_ε2": {"0.5 eV": 77, "0.75 eV": 65, "1 eV": 60, "1.25 eV": 63, "1.5 eV": 46, "2 eV": 46, "3 eV": 12, "5 eV": 4.5}, "plasmonic_quality_−ε1/ε2_at_633_nm": 0.06, "colour_CIELAB": {"L*": 88, "a*": -2, "b*": -3, "C*": 4}, "sunlight_absorbed_by_an_opaque_piece_percent": 30, "daylight_through_a_10_nm_film_percent": 8, "width_of_hyperbolic_range_eV": 0.0, "absorption_of_a_small_sphere_in_water_um2_per_um3": {"400 to 700 nm": 7.2, "700 to 1350 nm": 2.5}, "mean_interband_ε2_from_800_to_2500_nm": 62}, "structure": {"cell": {"a": 8.758, "c": 11.638}, "sites": [["Bi", "6c", 0, 0, 0.2353], ["Sb", "18h", 0.1639, 0.8361, 0.5648]], "relaxed_in": "r²SCAN+rVV10", "starting_structure": "a guess, made by putting other elements into another crystal's structure, and relaxing or resizing it with learned potentials"}, "ground_state": {"method": "r²SCAN+rVV10", "program": "dft", "energy_above_hull_meV_per_atom": 7, "magnetic_order": "none"}, "notes_on_the_results": {"notes": ["The free electrons' plasma energy is 1.76 eV (1.8 across c and 1.7 along c). The mean ε₁ first rises through zero at 0.11 eV, but with an ε₂ of 189 that is too damped to count as a plasmon. The lowest zero that is sharp, or has little loss, is the plasmon at 15.05 eV.", "Up to 8 eV, the mean ε₂ of the transitions between bands has local peaks of 6.8 at 5.4 eV and 4.1 at 7.2 eV. It is already over 1 at 0.3 eV, the lowest energy that is looked at, so no onset is given. A clear window, in which it stays under 1 just above the plasmon, is looked for only where the plasmon lies under 5 eV.", "At 633 nm, by axis, ε is −13 + 43i across c and 18 + 52i along c. Depending on the polarisation, it reflects 70% across c and 64% along c, a contrast of 6 points.", "Between 0.5 and 5 eV, a small sphere of it in water absorbs with its most prominent peak at 4.68 eV, where its cross-section for each volume is 127 μm² per μm³ and ε is −3.7 + 3.6i for the polarisation that absorbs most. The sphere's plasmon needs ε₁ near −3.5 and a small ε₂.", "From 1.24 eV to 2.15 eV, ε₁ is negative for one polarisation and positive for another. But to count as hyperbolic it has to be larger in size than ε₂ in both, and no such range is 0.05 eV wide. Within that stretch it comes nearest at 1.97 eV, where ε is −14 + 43i across c and 17 + 52i along c.", "The remaining notes are on the crystal's structure and ground state.", "Spin–orbit coupling takes the ground state's density of states at the Fermi level from 0.08 to 0.10 per eV per atom."]}, "run_times": {"this_property": ["r²SCAN+rVV10 single point with independent-particle optics (8 atoms, 256 k-points, 133 bands, k·p interpolation between the k-points): 2.1 min on 4 vCPUs (AMD EPYC)."]}}